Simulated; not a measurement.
{"formula": "HoBiCd2O6", "space_group": "R3", "property": "relaxed structure and formation energy", "method": {"name": "r²SCAN", "program": "our DFT code", "known_error": "On compounds of trivalent lanthanides with 4f in the core in our tests, it missed measured volumes by 1.5% and five formation enthalpies by 0.1 eV per atom on average. Its competing phases and elements may have used any of our builds. Put on one zero, their energies agreed within 0.13 meV per atom in nine of ten, but about one magnetic run in fifty ended in another state."}, "notes": ["A learned potential took the relaxation's first steps, and DFT finished it. No distortion of lower symmetry was looked for, except any that an order of spins or orbitals brings, so the crystal may be unstable against one.", "The values with spin–orbit coupling rest on a further run, with no atom moved. All the others leave it out. In our tests on four compounds of Pb, formation energies lay 0.12 eV per atom below measured enthalpies on average without the coupling, and 0.03 below with it.", "The hull is built from a list of measured and predicted phases of these elements, in the same method. Most of those were relaxed by a learned potential and then loosely by DFT, which in a few left the potential's cell as it was.", "A label such as Cd1 counts that element's sites, in the structure's order.", "Our list of phases has no other structure of this formula, so none was compared.", "Ho is calculated as trivalent, with its 4f electrons held in the core, so their moment and levels are left out. Its PAW file is pslibrary's, regenerated with an added f projector that was set by agreement with VASP.", "Holding 4f in the core leaves false steps in formation energy from one lanthanide to the next. In our tests against measurement, and relative to La₂O₃, the sesquioxides in plain r²SCAN are bound too weakly by 0.4 eV for each Pr, 0.25 for Nd and 0.1 for Sm, and too strongly by up to 0.1 for Tb to Er and 0.2 for Tm. Gd's and Lu's, with 4f in the valence, are 0.15 and 0.2 too weak on that scale. The steps are smaller in alloys. The energy above the hull mostly cancels these steps. A frozen 4f shell overstates the lanthanides' contraction. In our r²SCAN tests against measured cells, insulators' volumes were typically 2% too large with Pr or Nd and 1 to 2% too small with Dy to Tm, against 0.5% too large with Y, La or Lu.", "The gap of an oxide of Zn, Cd, In or tetravalent Sn in r²SCAN is often half the real one.", "Its values with spin–orbit coupling are our DFT code's without it, plus the changes that VASP finds in r²SCAN, since our DFT code can't add it with our PAW files that hold 4f electrons in the core."], "values": {"formation_energy_eV_per_atom": -1.85, "energy_above_hull_meV_per_atom": 0, "band_gap_eV": 1.57, "gap_is_direct": true, "least_direct_gap_eV": 1.57, "density_g_per_cm3": 8.36, "volume_Å3_per_atom": 13.8, "magnetic_order_without_4f_moments": "none", "formation_energy_with_spin_orbit_eV_per_atom": -1.807, "band_gap_with_spin_orbit_eV": 1.56, "least_direct_gap_with_spin_orbit_eV": 1.56, "dimensions_of_bonding": 3, "is_polar": true, "nearest_neighbours_Å": {"Bi–O": 2.1, "Ho–O": 2.2, "Cd–O": 2.22}, "neighbours": {"Ho": "6 O (3 at 2.20 and 3 at 2.30 Å) [HoO₆ octahedron, angles 82 to 100°]", "Bi": "6 O (3 at 2.10 and 3 at 2.13 Å) [BiO₆ octahedron, angles 84 to 97°]", "Cd1": "6 O (3 at 2.24 and 3 at 2.50 Å) [CdO₆ octahedron, uneven bonds, angles 69 to 112°]", "Cd2": "6 O (3 at 2.22 and 3 at 2.49 Å) [CdO₆ octahedron, uneven bonds, angles 75 to 112°]", "O1": "1 Bi at 2.10 Å, 2 Cd at 2.24 and 2.49 Å and 1 Ho at 2.30 Å", "O2": "1 Bi at 2.13 Å, 1 Ho at 2.20 Å and 2 Cd at 2.22 and 2.50 Å"}, "shortest_distances_of_other_pairs_Å": {"Bi–Cd": 3.25, "Ho–Cd": 3.27}, "lowest_mixture_of_other_formulas": [{"formula": "Bi2Cd4O9", "space_group": "P-3c1", "share_of_atoms": 0.5, "formation_energy_eV_per_atom": -1.134, "structure_is_from": "Alexandria"}, {"formula": "Ho3BiO7", "space_group": "P-1", "share_of_atoms": 0.367, "formation_energy_eV_per_atom": -3.041, "structure_is_by_analogy": true}, {"formula": "CdO", "space_group": "Fm-3m", "share_of_atoms": 0.133, "formation_energy_eV_per_atom": -1.257, "structure_is_from": "the Materials Project"}], "energy_above_that_mixture_meV_per_atom": 0}, "structure": {"cell": {"a": 5.676, "c": 14.842}, "sites": [["Ho", "3a", 0, 0, 0], ["Bi", "3a", 0, 0, 0.495], ["Cd", "3a", 0, 0, 0.2762], ["Cd", "3a", 0, 0, 0.7794], ["O", "9b", 0.0482, 0.3409, 0.5657], ["O", "9b", 0.0572, 0.6903, 0.07]], "relaxed_in": "r²SCAN", "before_relaxation": {"source": "a calculated one from the Alexandria database", "space_group": "R3", "cell": {"a": 5.752, "c": 15.095}, "sites": [["Ho", "3a", 0, 0, 0], ["Bi", "3a", 0, 0, 0.4949], ["Cd", "3a", 0, 0, 0.2765], ["Cd", "3a", 0, 0, 0.7801], ["O", "9b", 0.0492, 0.3431, 0.5663], ["O", "9b", 0.056, 0.6915, 0.0698]]}}, "notes_on_the_results": {"notes": ["Through its 6 O, Ho shares a face with 1 Cd, edges with 3 Cd, and corners with 6 Bi and 3 Cd. Through its 6 O, Bi shares a face with 1 Cd, edges with 3 Cd, and corners with 6 Ho and 3 Cd. Through its 6 O, Cd1 shares a face with 1 Bi, edges with 3 Ho, and corners with 3 Bi and 6 Cd (Cd–O–Cd 119 to 122°). Through its 6 O, Cd2 shares a face with 1 Ho, edges with 3 Bi, and corners with 3 Ho and 6 Cd (Cd–O–Cd 119 to 122°).", "The formation energy is relative to hcp Ho (taken without spin, though weak 5d moments would lower that metal by about 20 meV per atom in r²SCAN with 4f frozen), rhombohedral Bi, hcp Cd and O₂ molecules.", "The relaxed crystal is itself among the listed phases, one from Alexandria.", "No moments survive from a start with parallel spins.", "The band gap is direct, at Γ.", "In VASP's r²SCAN, the gap with spin–orbit coupling is 1.55 eV, against 1.55 eV without it."]}, "run_times": {"relaxation_and_ground_state": ["The learned potential PET-OMat, first guess at the structure, which DFT may not use (10 atoms): 10 s on 4 vCPUs (AMD EPYC).", "Our DFT code, r²SCAN single point, 2 runs (10 atoms): 10 s (4×4×4 k-mesh, spin-polarised) and 19 s (320 k-points) on 4 vCPUs (Intel Xeon).", "Our DFT code, r²SCAN relaxation (10 atoms, 4×4×4 k-mesh, 6 steps): 13 s on 4 vCPUs (Intel Xeon).", "Our DFT code, r²SCAN single point with band energies, 2 runs (10 atoms, 4×4×4 k-mesh): 8 s (bands at 3 k-points) and 21 s (bands at 88 k-points) on 4 vCPUs (Intel Xeon)."]}}